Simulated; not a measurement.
{"formula": "AlSiS3", "space_group": "P-31m", "property": "Bader charges", "method": {"name": "r²SCAN+rVV10, with Bader's analysis of the density", "program": "our DFT code", "known_error": "In our tests on over 100 crystals, our DFT code's and VASP's mean charges of an element differed by 0.01 e in the median, and by about 0.3 e at most, in perchlorates, where our DFT code's match a calculation with all the electrons."}, "notes": ["A Bader charge is not an oxidation state: in a salt it's usually smaller, and in an alloy it also counts how the atoms share the space.", "Our own script averages the atoms' charges, and gives any maximum of the density on a bond between two like atoms of a non-metal or metalloid to those atoms.", "The remaining notes are on the crystal's structure and ground state.", "The gap in r²SCAN+rVV10 is typically 20 to 30% too narrow, by our tests."], "structure": {"cell": {"a": 5.94, "c": 6.411}, "sites": [["Al", "2c", "1/3", "2/3", 0], ["Si", "2e", 0, 0, 0.1718], ["S", "6k", 0.3525, 0, 0.2398]], "relaxed_in": "r²SCAN+rVV10", "starting_structure": "a calculated one from the Alexandria database"}, "values": {"mean_charges_e": {"Al": 2.33, "Si": 1.99, "S": -1.44}, "mean_basin_volumes_Å3": {"Al": 5.0, "Si": 6.7, "S": 28.3}}, "ground_state": {"method": "r²SCAN+rVV10", "program": "our DFT code", "energy_above_hull_meV_per_atom": 47, "magnetic_order": "none"}, "notes_on_the_results": {"notes": ["The remaining notes are on the crystal's structure and ground state.", "An estimate puts this formula's other structure higher. It rests on a stored DFT result in our DFT code's r²SCAN, shifted by a fit to the scale of our DFT code's r²SCAN+rVV10. Only the shift depends on a structure that a learned potential relaxed."]}, "run_times": {"this_property": ["Our DFT code, r²SCAN+rVV10 single point with Bader charges (10 atoms, 294 k-points): 17 s on 4 vCPUs (AMD EPYC)."]}}